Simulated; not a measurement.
{"formula": "Sc6P3Se2S", "space_group": "C2/m", "property": "electric field gradients and quadrupole couplings", "method": {"name": "r²SCAN", "program": "dft", "known_error": "In our tests on 74 crystals, 83 quadrupole couplings of various elements lay typically 10% from the measured ones, and within 25% four times in five, though small ones can be far off."}, "notes": ["The gradients are for atoms at rest. Vzz is the tensor's principal value of largest size. A coupling is the size of eQVzz/h, for the isotope's tabulated quadrupole moment Q (Stone, IAEA, INDC(NDS)-0833, 2021). A site's number counts its element's sites in the structure's order."], "caution": "Some of these results are doubtful; see the notes after them.", "values": {"sites": {"Sc1": {"Vzz_1e21_V_per_m2": 0.23, "asymmetry": 0.03, "Vzz_axis": "at 51° to its shortest bond (to P)", "isotope": "45Sc", "quadrupole_coupling_size_MHz": 1.22, "highest_NQR_line_MHz": 0.261}, "Sc2": {"Vzz_1e21_V_per_m2": 0.49, "asymmetry": 0.29, "Vzz_axis": "along a (towards a neighbouring S)", "isotope": "45Sc", "quadrupole_coupling_size_MHz": 2.62, "highest_NQR_line_MHz": 0.557}, "Sc3": {"Vzz_1e21_V_per_m2": -0.53, "asymmetry": 0.47, "Vzz_axis": "along its bonds to P and Se", "isotope": "45Sc", "quadrupole_coupling_size_MHz": 2.84, "highest_NQR_line_MHz": 0.594}, "P1": {"Vzz_1e21_V_per_m2": -0.76, "asymmetry": 0.27}, "P2": {"Vzz_1e21_V_per_m2": 0.39, "asymmetry": 0.22}, "Se": {"Vzz_1e21_V_per_m2": 0.69, "asymmetry": 0.84}, "S": {"Vzz_1e21_V_per_m2": -0.44, "asymmetry": 0.52, "isotope": "33S", "quadrupole_coupling_size_MHz": 0.744, "highest_NQR_line_MHz": 0.388}}}, "structure": {"cell": {"a": 16.552, "b": 3.766, "c": 7.612, "beta": 104.05}, "sites": [["Sc", "4i", 0.161, 0, 0.0975], ["Sc", "4i", 0.1684, 0, 0.569], ["Sc", "4i", 0.4945, 0, 0.7545], ["P", "2a", 0, 0, 0], ["P", "4i", 0.3326, 0, 0.6653], ["Se", "4i", 0.3337, 0, 0.1664], ["S", "2c", 0, 0, 0.5]], "relaxed_in": "r²SCAN", "starting_structure": "a calculated one from the Alexandria database"}, "ground_state": {"method": "r²SCAN", "program": "dft", "energy_above_hull_meV_per_atom": 13, "magnetic_order": "none"}, "notes_on_the_results": {"notes": ["At P1, P2, Se and S, a coarser mesh of k-points may change the gradient by up to a quarter, or by 0.04 × 10²¹ V/m² where it is small.", "Where the asymmetry is near 1, Vzz's sign and axis say little."]}, "run_times": {"this_property": ["r²SCAN single point with electric field gradients, 2 runs (12 atoms): 15 s (450 k-points) and 24 s (972 k-points) on 16 vCPUs (AMD EPYC)."]}}